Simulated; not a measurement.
{"formula": "Ba2AgF8", "space_group": "Immm", "property": "surface energy and band edges", "of": {"face": "(0 1 5)", "terminations": ["half a plane of F, with F at 0.21 Å, Ag at 0.75 Å, F at 1.00 Å and 2 F at 1.48 Å beneath it as cut", "F, with F at 0.78 Å, half a plane of F at 1.25 Å and Ba at 1.52 Å beneath it as cut"]}, "method": {"name": "r²SCAN on a slab", "program": "dft"}, "notes": ["The cut isn't flat, but goes round some atoms.", "The cut breaks 11.4 Ba–F (2.65 to 3.14 Å) and 5.7 Ag–F (1.94 Å) bonds per nm², besides 1.4 F–F (2.01 Å) contacts, for the two new faces together.", "The slab's two sides differ, so its energy and stress are their means, and any pair of numbers is in the order of the terminations.", "The slab is bare and stoichiometric. A learned potential (PET-OMat) chose its cut and starting positions, from which r²SCAN relaxed it, with its middle held.", "The remaining notes are on the crystal's structure and ground state.", "Where the moments lie on non-metals, the gap in r²SCAN can be far narrower than a hybrid functional's.", "r²SCAN can choose the wrong magnetic order, or give one to a crystal that really has none."], "caution": "The crystal's structure or ground state is in some doubt; see the notes after the results.", "structure": {"cell": {"a": 4.692, "b": 5.313, "c": 13.539}, "sites": [["Ag", "2a", 0, 0, 0], ["Ba", "4i", 0, 0, 0.3189], ["F", "4h", 0, 0.1891, 0.5], ["F", "4j", 0.5, 0, 0.2204], ["F", "8l", 0, 0.2412, 0.1072]], "relaxed_in": "r²SCAN", "starting_structure": "a calculated one from the Alexandria database", "slab": {"atoms": 110, "thickness_A": 12.1, "surface_cell": {"a": 9.38, "b": 15.09, "gamma": 81.1}}}, "values": {"mean_surface_energy_J_per_m2": null, "ionisation_energy_eV": null, "electron_affinity_eV": null}, "ground_state": {"method": "r²SCAN", "program": "dft", "energy_above_hull_meV_per_atom": 40, "magnetic_order": "antiferromagnetic"}, "notes_on_the_results": {"notes": ["The slab, or the cell that it's set against, may not have kept the crystal's state of spins and orbitals, since the slab has under a quarter of that cell's gap. More than 3.5 Å below the face, neighbouring atoms move 1.7 Å against each other as the slab relaxes, so it may no longer be a piece of this crystal. So its figures are unreliable, and none is given as a value.", "The remaining notes are on the crystal's structure and ground state.", "Started from a learned potential's guess instead, DFT relaxes the crystal into another form, with space group C2/m and 15.28 Å³ per atom, which is 29 meV per atom lower, and which the energy above the hull doesn't count."], "on_the_method": {"known_error": "None applies, since it gives no value."}}, "run_times": {"this_property": ["The learned potential PET-OMat, first guess at the structure, which DFT may not use (22 atoms): 11 s on 4 vCPUs (AMD EPYC).", "The learned potential PET-OMat, screening and relaxations of candidate slabs, 7 runs: from 11 s (at most 96 atoms) to 12 min (at most 96 atoms, 9 faces) on 16 vCPUs (AMD EPYC), summing to 31 min.", "r²SCAN relaxation in a fixed cell, 7 runs (spin-polarised, cell with vacuum): from 67 s (44 atoms, 8 k-points, 7 steps) to 10 min (176 atoms, 6 k-points, 10 steps) on 16 vCPUs (AMD EPYC), summing to 40 min.", "r²SCAN single point, 17 runs (spin-polarised): from 14 s (22 atoms, 48 k-points) to 18 min (110 atoms, 24 k-points, cell with vacuum) on 16 vCPUs (AMD EPYC), summing to 64 min.", "r²SCAN single point (22 atoms, 32 k-points, spin-polarised): 33 s on 4 vCPUs (AMD EPYC).", "r²SCAN single point (176 atoms, 24 k-points, spin-polarised, cell with vacuum): 23 min on 32 vCPUs (AMD EPYC).", "r²SCAN single point with band energies, 2 runs (bands at 14 k-points, spin-polarised, cell with vacuum): 4.8 min (132 atoms, 4 k-points) and 8.7 min (176 atoms, 6 k-points) on 16 vCPUs (AMD EPYC).", "r²SCAN single point with band energies (22 atoms, 30 k-points, bands at 1 k-point, spin-polarised): 24 s on 4 vCPUs (AMD EPYC).", "HSE06 single point with band energies (22 atoms, 30 k-points, bands at 3 k-points, spin-polarised): 62 s on 16 vCPUs (AMD EPYC).", "HSE06 single point, 2 runs (4 k-points, spin-polarised, cell with vacuum): 8.5 min (88 atoms) and 17 min (110 atoms) on 16 vCPUs (AMD EPYC).", "Together these used 59 vCPU-hours.", "These runs were for 5 cuts of its faces together."]}}